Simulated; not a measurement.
{"formula": "CaV2O6", "space_group": "C2/m", "property": "lattice thermal conductivity", "of": {"temperature_K": 600}, "method": {"name": "the phonons' Boltzmann equation with three-phonon, four-phonon and isotope scattering, and wave-like tunnelling between branches, on forces from r²SCAN", "program": "The DFT code, phono3py 4.13 and FourPhonon 1.3, with our own scripts for the force constants", "known_error": "In our tests near 300 K, some in PBEsol, crystals that were too anharmonic for this method or had imaginary modes came out at 0.3 to 4 times the measured value."}, "notes": ["The crystal is taken as perfectly ordered, and any mixing of its elements on one kind of site, as in a solid solution, would usually lower the conductivity, and greatly if their masses differ widely.", "An element's sites are numbered in the order in which the structure lists them.", "Wavevectors q are in the reciprocal axes of the conventional cell.", "The remaining notes are on the crystal's structure and ground state.", "A crystal with this formula and space group has been made, but this one began from another, predicted structure, and needn't have the same arrangement of atoms.", "In our tests on thirteen oxides of pentavalent V, the gap in r²SCAN was from 13% narrower than the measured one to 30% wider, and more often wider."], "caution": "Some of these results are doubtful; see the notes after them.", "values": {"conductivity_W_per_m_K": null}, "structure": {"cell": {"a": 9.358, "b": 3.579, "c": 7.126, "beta": 111.8}, "sites": [["Ca", "2a", 0, 0, 0], ["V", "4i", 0.1883, 0, 0.6384], ["O", "4i", 0.0308, 0, 0.6928], ["O", "4i", 0.3026, 0, 0.4349], ["O", "4i", 0.3318, 0, 0.8645]], "relaxed_in": "r²SCAN", "starting_structure": "a calculated one from the Alexandria database"}, "ground_state": {"method": "r²SCAN", "program": "dft", "energy_above_hull_meV_per_atom": 7, "magnetic_order": "none"}, "notes_on_the_results": {"notes": ["The conductivity isn't settled, since at 600 K the calculated widths of its phonons are on average 8.2% of their frequencies, and we trust this perturbation theory only up to 8%. The fitted force constants give no imaginary phonon.", "The solution itself came to 2.52 W/(m K), as a mean over directions. That and the figures below may be far off, and count as no values. In our tests, crystals that were too anharmonic mostly came out at 0.4 to 0.9 times their measured conductivities, but CuI at 4 times. The force constants were fitted to the forces in 158 randomly displaced supercells, with Born charges found by perturbation theory with r²SCAN.", "By direction, the solution came to 1.62 W/(m K) along a, 3.93 along b and 1.98 along c.", "The heat capacity is 3.05 MJ/(m³ K). In displacements as large as classical thermal motion's, the cubic forces are 21% of the harmonic ones. The strongest bonds set that figure, which says little of a loosely held atom. Over all the modes, most of which carry little heat, the phonons' widths are on average 8.2% of their frequencies. Four-phonon collisions make 21% of the scattering of those that carry the heat.", "Half of the heat is carried by phonons below 149 cm⁻¹, and nine tenths below 670, in a spectrum that reaches 979. Half is carried by free paths of over 1.3 nm, in modes that hold 5.7% of the heat capacity. Half is carried by phonons that are faster than 3.2 km/s, and half by those that live longer than 0.42 ps. These medians follow whichever modes still carry the heat, so more scattering can raise them. Those figures are of the mean over directions. In the worst one, half of the heat is carried by modes that hold 1.0% of the heat capacity, and the carriers' velocities have a median component that way of 2.1 km/s, and their lifetimes a median of 0.51 ps. In the best, those are 3.9%, 3.0 km/s and 0.37 ps.", "By frequency, in steps of 100 cm⁻¹ from zero, the shares of the heat are 40, 21, 10, 6, 4, 6, 6, 2 and 4%, with 2% above 900. By branch, counted from the lowest at each wavevector, the first 6 carry 14, 23, 8, 4, 5 and 4%, and the other 21 together 42%.", "These are the 8 modes with the largest shares of the heat on this mesh of 1,050 wavevectors, each with its number of equivalent wavevectors, its frequency, speed and lifetime, and their joint share: branch 1 at q = (0, 1/15, 0), ×2, 21 cm⁻¹, 3.5 km/s, 35 ps, 2.9%; branch 2 at q = (0, 0, 1/7), ×2, 30 cm⁻¹, 4.2 km/s, 16 ps, 2.2%; branch 2 at q = (0, 1/15, 0), ×2, 28 cm⁻¹, 4.5 km/s, 16 ps, 2.2%; branch 2 at q = (1/5, 0, 0), ×2, 33 cm⁻¹, 4.3 km/s, 14 ps, 2.2%; branch 2 at q = (1/5, 0, −1/7), ×2, 27 cm⁻¹, 3.2 km/s, 22 ps, 1.9%; branch 1 at q = (1/5, 1/15, −1/7), ×4, 36 cm⁻¹, 3.5 km/s, 5.6 ps, 1.0%; branch 22 at q = (0, 1/15, 1/7), ×4, 622 cm⁻¹, 26 km/s, 0.14 ps, 0.8%; branch 2 at q = (0, 1/15, 1/7), ×4, 40 cm⁻¹, 4.0 km/s, 3.5 ps, 0.8%. The modes nearest Γ also stand for the longer waves that the mesh misses, so their shares, and those of the lowest frequencies, depend on the mesh. The four-phonon rates are sampled at random, so the lifetime and share of a mode that is scattered mostly that way can be far off.", "It would be 25% higher without four-phonon scattering, the same with one isotope of each element, and 1% lower by relaxation times, which treat every collision as resisting the flow. Tunnelling between modes gives 33% of it, or 0.84 W/(m K), which is left out of the shares of the heat above. Our own correction for the longest sound waves, which phono3py's mesh samples poorly, gives 5% of the conductivity. In grains of 100 nm, whose walls scatter every phonon, it is 2.37 W/(m K), or 94% as much. Of the heat in those grains, tunnelling aside, half is carried below 167 cm⁻¹ and nine tenths below 685, and the lowest three branches carry 41%. With the bulk crystal's tunnelling, the conductivity within such a grain is 1.51 W/(m K) along a, 3.72 along b and 1.87 along c. Tunnelling isn't calculated again for the mean values without four-phonon scattering, with one isotope of each element and in grains, but is held at 0.84 W/(m K).", "By the fitted force constants, the lowest optical mode at Γ is 136 cm⁻¹, with 69% of its kinetic energy on O (33% on O3 and 30% on O1) and 26% on Ca; and the lowest mode of the waves that double the cell, at q = (0, 0, 1/2), is 45 cm⁻¹, with 42% of its kinetic energy on V, 36% on O (17% on O3 and 15% on O1) and 22% on Ca.", "At 600 K its phonons are strongly damped. Heat then also shifts their frequencies, which is left out, and can change the value by a third or more.", "A separate calculation of its harmonic spectrum, by frozen waves, found no imaginary mode at its own wavevectors.", "The remaining notes are on the crystal's structure and ground state.", "The crystal lies 7 meV per atom above another structure of this formula, one from the Materials Project in space group C2/m too but 14% larger in volume."]}, "run_times": {"this_property": ["Drawing of randomly displaced supercells: 2 s on 4 vCPUs (Intel Xeon).", "r²SCAN single point, 160 runs: from 9 s (27 atoms, 2×2×2 k-mesh) to 25 s (45 atoms, 8 k-points) on 4 vCPUs (AMD EPYC), summing to 44 min.", "r²SCAN single point, 2 runs (45 atoms, 12 k-points): 10 s each on 16 vCPUs (AMD EPYC).", "r²SCAN DFPT permittivity and Born charges with their ground state (9 atoms, 100 k-points, further k-points of its own for the field's response): 8 s on 16 vCPUs (AMD EPYC).", "phono3py and FourPhonon, phonon Boltzmann transport with three-phonon scattering and randomly sampled four-phonon processes, after a fit of force constants to given forces (9 atoms, 1,050 three-phonon q-points): 5.0 min on 16 vCPUs (Intel Xeon).", "Together these used 4.4 vCPU-hours."]}}